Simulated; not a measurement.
{"property": "hyperfine couplings of a paramagnetic defect, as ESR and ENDOR would see them", "host": "β-Ga₂O₃", "formula": "Ga2O3", "defect": "Li on a site of Ga next to Sn on a site of Ga", "symbol": "Li_Ga–Sn_Ga", "charge": 0, "spin_S": "1/2", "lies_on": "site 2 of Ga's 2 kinds (6 O at a mean 2.00 Å in the crystal) and site 2 of Ga's 2 kinds (6 O at a mean 2.00 Å in the crystal)", "method": "Every coupling is calculated by DFT, and not measured, in the plane-wave PAW program VASP 6.6.1 (a patched build), with the tensors as in Szász, Hornos, Marsman and Gali (Phys. Rev. B 88, 075202). Each is under its method's name: the screened hybrid HSE06; DD-PBE0, an unscreened hybrid with a share of 1/ε∞ = 0.265 of exact exchange (with ε∞ from r²SCAN in our DFT code); the meta-GGA r²SCAN; or the GGA PBEsol. With less exact exchange a trapped carrier tends to spread further. The cell has 170 sites, on r²SCAN's lattice from our DFT code, with the Γ point alone, a cutoff of 435 eV and the PAW files Ga_d_GW, Li_sv_GW, O and Sn_d_GW. The starting structure and the spin came from an earlier search over sites, shapes and spins, in r²SCAN and HSE06 in our DFT code. HSE06 relaxed it at that spin, aiming at forces under 0.05 eV/Å. Each method was then made self-consistent at that one structure and spin, from HSE06's orbitals. The contact term includes VASP's perturbative term for the core's polarisation at O, which VASP finds with a GGA's potential in every method. It leaves out the frozen core's polarisation at Ga and Sn. The calculation is scalar-relativistic, with no spin–orbit coupling, and so has no g shift and no orbital term. It has no vibrations either. Nuclear spins, moments and abundances are from EasySpin's table, after Stone (IAEA INDC(NDS)-0658 and 0650).", "lab_check": "For nuclei other than transition-metal guests' own, the method passed its check against 73 measured couplings of 45 centres: HSE06's median error in a coupling's size was 7%, with 65 within 30%. DD-PBE0's was 7%, r²SCAN's 10% and PBEsol's 19%. HSE06's median error in 16 measured quadrupole couplings' sizes was 8%, and 58 of 71 centres had the point group of their source's model. Signs weren't checked, and many of the measured values were read from abstracts or from others' tables. Another 8 measured centres have no finished calculation.", "known_error": "In tests in HSE06 on a few centres, the largest coupling of the atom with the most spin changed by up to 7% in a cell twice as large (5 centres, in SiC, AlN, Si₃N₄ and HfO₂), by up to 3% with a higher cutoff and finer grids (9 centres), and by under 1% when relaxed further (10). In the first two of those tests, weaker couplings changed by up to 11% and 6%. All of those were at the Γ point. For five more centres in smaller cells of InGaZnO₄, In₂O₃ and ZnO, three of them at a mean-value point, the higher cutoff and finer grids changed none by over 4%. In narrower gaps the spin reaches further, and the errors are larger: for Se⁺ in Si, in PBEsol, 512 sites on a mesh changed the nearest Si's coupling by about 20%, and a weaker one by over a factor of two. Each PAW file was tested on a few small radicals or free ions, against all-electron X2C in PySCF in the same functional, with the coupling's operator by our own code. Each isotope below has VASP's error in a for the worst test with s-like spin, and for the worst with pure p or d spin, whose a comes from polarisation alone, where there was such a test. Those errors are percentages of the all-electron HSE06 value, and a positive one lies on the side away from zero. With p or d spin, much of r²SCAN's and PBEsol's difference from HSE06 in a is this error in the core's treatment, so b and the atoms' spins compare the functionals more fairly. The field gradients weren't tested in that way. Quadrupole couplings of B, Zn, Ga, Ge and In may be somewhat off. Searching 61 defects again, with three times the random moves, found a lower state at 7 of their 183 stable charges (4%).", "definitions": "Couplings are for H = S·A·I, with the state's whole spin S, and include the sign of the isotope's magnetic moment. The isotropic part a is the contact term. The axial part b is half of the dipolar principal value of largest size, so an axial tensor has a + 2b along its axis and a − b across it. At g = 2, 28.0 MHz splits a line by 1 mT. Vzz is the electric field gradient's principal value of largest size, and η is |Vxx − Vyy|/|Vzz|. In the methods other than HSE06, b and Vzz are from the principal values whose axes lie nearest to HSE06's. An atom's spin is the net spin, in electrons, of all the space that is nearer to it than to any other atom, so a vacancy's is shared among its neighbours. The parts by angular momentum are those within its PAW sphere, which misses much of a diffuse orbital and can take in some of a neighbour's. Places are in Å from the defect's middle. They and the axes are in the Cartesian frame of the primitive cell below. A small v is a vacancy.", "notes": ["The quadrupole coupling of Li may be somewhat too large. "], "structure_in_HSE06": {"in_words": "One Sn lies on a 6-fold site of Ga, with 6 O at 1.96 to 2.14 Å. One Li lies on a 6-fold site of Ga, with 6 O at 1.97 to 2.16 Å. Those two atoms are 2.97 Å apart.", "atoms_as_element_x_y_z_spin": ["Sn 0.00 1.48 -0.04 0.00", "Li 0.00 -1.48 0.04 0.00", "O 0.46 0.04 -1.29 0.00", "O -1.91 -1.53 -0.43 0.03", "O -2.00 1.52 -0.41 0.00", "O 0.32 3.11 -1.23 0.00", "O -0.14 0.10 1.46 0.00", "O 1.96 -1.51 0.73 0.00", "O 1.96 1.57 0.64 0.00", "O -0.17 3.08 1.37 0.00", "O 0.36 -3.13 -1.30 0.90", "O -0.15 -3.17 1.39 0.01"]}, "spin_on_all_atoms_by_element": {"HSE06": {"Ga": -0.01, "Li": 0.0, "O": 1.01, "Sn": 0.0}, "DD-PBE0": {"Ga": -0.01, "Li": 0.0, "O": 1.01, "Sn": 0.0}, "r²SCAN": {"Ga": -0.02, "Li": 0.0, "O": 1.02, "Sn": 0.0}, "PBEsol": {"Ga": -0.01, "Li": 0.0, "O": 1.01, "Sn": 0.0}}, "isotopes": {"⁷Li": {"I": "3/2", "γ/2π_MHz/T": 16.548, "Q_barn": -0.04, "natural_abundance_percent": 92.41, "tests_on_radicals": {"with s-like spin": {"all_electron_a_in_HSE06_MHz": 385, "VASP's_error_percent": {"HSE06": -5, "r²SCAN": -7, "PBEsol": -4}}}}, "¹¹⁹Sn": {"I": "1/2", "γ/2π_MHz/T": -15.966, "natural_abundance_percent": 8.59, "tests_on_radicals": {"with s-like spin": {"all_electron_a_in_HSE06_MHz": -4108, "VASP's_error_percent": {"HSE06": -2, "r²SCAN": -3, "PBEsol": 4}}, "with pure p spin": {"all_electron_a_in_HSE06_MHz": -1134, "VASP's_error_percent": {"HSE06": -9, "r²SCAN": -22, "PBEsol": 8}}, "VASP's_error_in_b_in_HSE06_percent": 0}}, "¹⁷O": {"I": "5/2", "γ/2π_MHz/T": -5.774, "Q_barn": -0.0256, "natural_abundance_percent": 0.038, "tests_on_radicals": {"with s-like spin": {"all_electron_a_in_HSE06_MHz": -275, "VASP's_error_percent": {"HSE06": 3, "r²SCAN": 15, "PBEsol": 6}}, "with pure p spin": {"all_electron_a_in_HSE06_MHz": -58.8, "VASP's_error_percent": {"HSE06": 5, "r²SCAN": 69, "PBEsol": 19}}, "VASP's_error_in_b_in_HSE06_percent": 2}}, "⁶⁹Ga": {"I": "3/2", "γ/2π_MHz/T": 10.248, "Q_barn": 0.171, "natural_abundance_percent": 60.108, "tests_on_radicals": {"with s-like spin": {"all_electron_a_in_HSE06_MHz": 1783, "VASP's_error_percent": {"HSE06": -1, "r²SCAN": -3, "PBEsol": 0}}, "with pure p spin": {"all_electron_a_in_HSE06_MHz": -310, "VASP's_error_percent": {"HSE06": 22, "r²SCAN": 31, "PBEsol": 5}}, "VASP's_error_in_b_in_HSE06_percent": -2}}}, "about_the_shells": "No symmetry was imposed on the runs. The approximate point group has those of the crystal's operations that keep the nearby atoms within 0.07 Å (0.2 Å in a flexible network, if its bonds match), and the main spins and their couplings within 15%, in HSE06 or on a mesh if one was run. Spins and tensors are averaged over it, since the supercell and its k-point often have less symmetry than the defect. Where they split like nuclei by more than that, the group found is too low. A shell is the nuclei of one element that lie about as far from the defect's middle and whose principal values match within about 5% of the largest, by symmetry or by chance. Its values are their mean, and its place, neighbours and axis are those of one of them. Only the defect's own atoms, those with the most spin and the most strongly coupled are given, and none that lies nearly as close to the defect's image in the next cell. The values are for one frozen structure, whose spin can be gathered on fewer atoms than ESR finds. A real centre that hops or tunnels between like distortions shows their average, and one on another of the host's sites may differ.", "approximate_point_group": "C1", "shells": [{"nucleus": "⁷Li", "count": 1, "role": "the defect's own", "place_Å": "0.00 -1.48 0.04", "from_the_nearest_atom_with_the_most_spin_Å": 2.15, "neighbours": "6 O at 1.97 to 2.16 Å", "spin_on_each_atom": {"HSE06": 0.0, "DD-PBE0": 0.0, "r²SCAN": -0.002, "PBEsol": -0.002}, "isotropic_a_MHz": {"HSE06": -1.52, "DD-PBE0": -1.47, "PBEsol": -1.34}, "axial_b_MHz": {"HSE06": 2.53, "DD-PBE0": 2.56, "r²SCAN": 2.09, "PBEsol": 1.4}, "principal_values_in_HSE06_MHz": [-4.32, -3.77, 3.53], "axis_of_b_in_HSE06": "-0.09 0.77 0.63", "quadrupole_coupling_eQVzz/h_MHz": {"HSE06": -0.14, "DD-PBE0": -0.14, "r²SCAN": -0.12, "PBEsol": -0.07}}, {"nucleus": "¹¹⁹Sn", "count": 1, "role": "the defect's own", "place_Å": "0.00 1.48 -0.04", "from_the_nearest_atom_with_the_most_spin_Å": 4.79, "neighbours": "6 O at 1.96 to 2.14 Å", "spin_on_each_atom": {"HSE06": 0.0, "DD-PBE0": 0.0, "r²SCAN": 0.0, "PBEsol": 0.0}, "isotropic_a_MHz": {"HSE06": 1.86, "DD-PBE0": 1.77, "r²SCAN": 4.13, "PBEsol": 8.42}, "axial_b_MHz": {"HSE06": -0.24, "DD-PBE0": -0.23, "r²SCAN": -0.24, "PBEsol": -0.33}, "principal_values_in_HSE06_MHz": [2.1, 2.09, 1.39], "axis_of_b_in_HSE06": "-0.02 0.97 0.23"}, {"nucleus": "¹⁷O", "count": 1, "role": "the one with the most spin in HSE06", "place_Å": "0.36 -3.13 -1.30", "neighbours": "2 Ga at 1.90 to 2.05 Å and 1 Li at 2.15 Å", "spin_on_each_atom": {"HSE06": 0.896, "DD-PBE0": 0.904, "r²SCAN": 0.787, "PBEsol": 0.59}, "spin_in_its_sphere_in_HSE06": {"s": 0.013, "p": 0.707}, "isotropic_a_MHz": {"HSE06": -50.5, "DD-PBE0": -51.9, "r²SCAN": -95.2, "PBEsol": -23.0}, "core's_part_of_a_in_HSE06_MHz": 113, "axial_b_MHz": {"HSE06": -132, "DD-PBE0": -133, "r²SCAN": -118, "PBEsol": -85.9}, "principal_values_in_HSE06_MHz": [-315, 82.9, 80.2], "axis_of_b_in_HSE06": "0.95 -0.25 -0.18", "quadrupole_coupling_eQVzz/h_MHz": {"HSE06": -14.4, "DD-PBE0": -14.6, "r²SCAN": -12.1, "PBEsol": -7.59}, "η_in_HSE06": 0.5}, {"nucleus": "⁶⁹Ga", "count": 1, "place_Å": "-0.17 -3.04 -3.12", "from_the_nearest_atom_with_the_most_spin_Å": 1.9, "neighbours": "4 O at 1.81 to 1.90 Å", "spin_on_each_atom": {"HSE06": -0.005, "DD-PBE0": -0.005, "r²SCAN": -0.006, "PBEsol": -0.003}, "spin_in_its_sphere_in_HSE06": {"s": -0.005, "p": -0.01, "d": 0.006}, "isotropic_a_MHz": {"HSE06": -85.6, "DD-PBE0": -85.1, "r²SCAN": -86.8, "PBEsol": -70.9}, "axial_b_MHz": {"HSE06": 2.28, "DD-PBE0": 2.3, "r²SCAN": 2.19, "PBEsol": 2.19}, "principal_values_in_HSE06_MHz": [-89.6, -86.2, -81.1], "axis_of_b_in_HSE06": "-0.68 0.10 0.73", "quadrupole_coupling_eQVzz/h_MHz": {"HSE06": 23.9, "DD-PBE0": 24.2, "r²SCAN": 20.7, "PBEsol": 17.2}, "η_in_HSE06": 0.47}, {"nucleus": "⁶⁹Ga", "count": 1, "place_Å": "-0.03 -4.61 0.07", "from_the_nearest_atom_with_the_most_spin_Å": 2.05, "neighbours": "6 O at 1.93 to 2.05 Å", "spin_on_each_atom": {"HSE06": -0.006, "DD-PBE0": -0.006, "r²SCAN": -0.007, "PBEsol": -0.005}, "spin_in_its_sphere_in_HSE06": {"s": -0.003, "p": -0.006}, "isotropic_a_MHz": {"HSE06": -44.7, "DD-PBE0": -44.1, "r²SCAN": -45.9, "PBEsol": -46.4}, "axial_b_MHz": {"HSE06": -0.46, "DD-PBE0": -0.47, "r²SCAN": -0.71, "PBEsol": -0.53}, "principal_values_in_HSE06_MHz": [-45.6, -44.5, -44.1], "axis_of_b_in_HSE06": "-0.26 -0.48 0.84", "quadrupole_coupling_eQVzz/h_MHz": {"HSE06": 19.7, "DD-PBE0": 20.0, "r²SCAN": 17.1, "PBEsol": 13.8}, "η_in_HSE06": 0.45}, {"nucleus": "¹⁷O", "count": 1, "place_Å": "-1.91 -1.53 -0.43", "from_the_nearest_atom_with_the_most_spin_Å": 2.91, "neighbours": "2 Ga at 1.80 Å and 1 Li at 1.97 Å", "spin_on_each_atom": {"HSE06": 0.033, "DD-PBE0": 0.03, "r²SCAN": 0.076, "PBEsol": 0.132}, "spin_in_its_sphere_in_HSE06": {"s": 0.001, "p": 0.03}, "isotropic_a_MHz": {"HSE06": -8.84, "DD-PBE0": -8.86, "r²SCAN": -13.9, "PBEsol": -9.11}, "core's_part_of_a_in_HSE06_MHz": 4.77, "axial_b_MHz": {"HSE06": -5.98, "DD-PBE0": -5.52, "r²SCAN": -12.4, "PBEsol": -20.1}, "principal_values_in_HSE06_MHz": [-20.8, -2.96, -2.75], "axis_of_b_in_HSE06": "0.71 -0.39 -0.59", "quadrupole_coupling_eQVzz/h_MHz": {"HSE06": 5.75, "DD-PBE0": 5.77, "r²SCAN": 4.96, "PBEsol": 3.85}, "η_in_HSE06": 0.57}, {"nucleus": "¹⁷O", "count": 1, "place_Å": "2.73 -4.53 -2.42", "from_the_nearest_atom_with_the_most_spin_Å": 2.98, "neighbours": "3 Ga at 1.84 to 1.96 Å", "spin_on_each_atom": {"HSE06": 0.026, "DD-PBE0": 0.024, "r²SCAN": 0.042, "PBEsol": 0.054}, "spin_in_its_sphere_in_HSE06": {"s": 0.001, "p": 0.024}, "isotropic_a_MHz": {"HSE06": -6.06, "DD-PBE0": -6.09, "r²SCAN": -8.65, "PBEsol": -5.59}, "core's_part_of_a_in_HSE06_MHz": 3.9, "axial_b_MHz": {"HSE06": -4.92, "DD-PBE0": -4.67, "r²SCAN": -7.39, "PBEsol": -8.64}, "principal_values_in_HSE06_MHz": [-15.9, -1.21, -1.07], "axis_of_b_in_HSE06": "0.88 -0.36 -0.31", "quadrupole_coupling_eQVzz/h_MHz": {"HSE06": 4.7, "DD-PBE0": 4.71, "r²SCAN": 4.3, "PBEsol": 4.18}, "η_in_HSE06": 0.43}, {"nucleus": "⁶⁹Ga", "count": 1, "place_Å": "-2.89 -3.02 -0.67", "from_the_nearest_atom_with_the_most_spin_Å": 3.31, "neighbours": "4 O at 1.80 to 1.88 Å", "spin_on_each_atom": {"HSE06": -0.002, "DD-PBE0": -0.002, "r²SCAN": -0.002, "PBEsol": -0.002}, "spin_in_its_sphere_in_HSE06": {"p": -0.001}, "isotropic_a_MHz": {"HSE06": -5.97, "DD-PBE0": -5.51, "r²SCAN": -14.3, "PBEsol": -22.6}, "axial_b_MHz": {"HSE06": 0.47, "DD-PBE0": 0.47, "r²SCAN": 0.55, "PBEsol": 0.66}, "principal_values_in_HSE06_MHz": [-6.58, -6.29, -5.04], "axis_of_b_in_HSE06": "0.99 -0.03 -0.12", "quadrupole_coupling_eQVzz/h_MHz": {"HSE06": 19.9, "DD-PBE0": 19.9, "r²SCAN": 19.2, "PBEsol": 18.9}, "η_in_HSE06": 0.57}], "agreement_between_methods": {"about": "Each is against HSE06. The overlap is 1 − Σ|s − s′|/Σ(|s| + |s′|) over all atoms, and is 1 where their spins are the same. The counts and the mean are over the shells above that have a principal value of 5 MHz or more in HSE06, and the mean is of the changes' sizes, in the principal value whose axis lies nearest to that of HSE06's largest. DD-PBE0 has nearly HSE06's share of exact exchange in this host, so their agreement is little test.", "DD-PBE0": {"overlap_of_the_atoms'_spins": 0.99, "shells_with_the_same_sign_of_a": "6 of 6", "same_strongest_shell": true, "mean_change_in_the_largest_principal_value_percent": 3}, "r²SCAN": {"overlap_of_the_atoms'_spins": 0.89, "shells_with_the_same_sign_of_a": "6 of 6", "same_strongest_shell": true, "mean_change_in_the_largest_principal_value_percent": 46}, "PBEsol": {"overlap_of_the_atoms'_spins": 0.7, "shells_with_the_same_sign_of_a": "6 of 6", "same_strongest_shell": true, "mean_change_in_the_largest_principal_value_percent": 84}}, "host_crystal": {"space_group": "C2/m", "primitive_cell_Å": ["0.0000 3.0398 0.0000", "-1.3888 0.0000 5.6410", "6.1283 -1.5199 0.0022"], "supercell_matrix": [[-2, -2, -1], [-4, 1, 0], [1, -1, -2]], "nearest_image_Å": 12.6}, "run_times": ["a rough start in PBEsol or PBEsol+U, an HSE06 relaxation, and the couplings in HSE06 and then in the three other methods, in VASP (170 atoms): 8,852 s on 32 vCPUs (AMD EPYC)."]}